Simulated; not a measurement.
{"formula": "FeAl3", "space_group": "P4_2/mnm", "property": "Seebeck coefficient against doping and temperature", "of": {"carriers": "holes"}, "method": {"name": "Boltzmann equation at a constant relaxation time, on HSE06's bands with spin–orbit coupling, as our own script fitted them to its levels and r²SCAN's", "program": "The DFT code and BoltzTraP2 26.3.1", "known_error": "In our tests on 16 doped crystals with gaps under 1 eV in r²SCAN, it missed 66 measured coefficients by 20 μV/K in the median, and nine in ten by under 70."}, "notes": ["BoltzTraP2 interpolated the bands from 136 k-points that symmetry leaves distinct, and misses further points near the edges by about 2 meV.", "In an intermetallic compound of a transition metal, HSE06 can make the gap far too wide.", "The undoped values hang on the gap, and the coefficient above all on the assumption that electrons and holes have the same relaxation time. At 300 K they hold only for a perfect crystal, since a real one's defects can outnumber so few carriers. At 300 K the coefficient can be tens of μV/K off, since the sums count no state over 18 kT from the Fermi level.", "Each mass is that of one parabolic band with as many holes and the same conductivity or Seebeck coefficient. Those are of the holes alone, and count the undoped crystal's own among them.", "The values without an axis are for grains of all orientations side by side.", "While one sign of carrier conducts, the coefficient depends on how the relaxation time changes with energy, and not on its length. The second set of values has scattering in proportion to the density of states, which in doped crystals missed measurements by more, nearly always falling short, and sometimes had the wrong sign.", "The highest power factor is sought among the dopings of 10¹⁷ to 10²¹ per cm³ that give the coefficient the carriers' own sign, and leave the Fermi level within 0.5 eV of the gap.", "Doping only moves the Fermi level in the static crystal's bands, which is crude at 10²¹ per cm³. Phonon drag and polarons are left out, and whether the crystal can be so doped or so heated isn't calculated.", "The remaining notes are on the crystal's structure and ground state.", "r²SCAN puts the magnetic metals Cr, Fe and Co too low in energy beside many of their compounds, so one that has been made can seem unstable, most of all where that element is among its competing phases.", "In an intermetallic compound, boride, carbide or silicide of a transition metal, the gap in r²SCAN can be too wide as well as too narrow."], "structure": {"cell": {"a": 6.239, "c": 6.265}, "sites": [["Fe", "4f", 0.1544, 0.1544, 0], ["Al", "4c", 0, 0.5, 0], ["Al", "8j", 0.344, 0.344, 0.2628]], "relaxed_in": "r²SCAN", "starting_structure": "a calculated one from the Alexandria database"}, "values": {"net_doping_per_cm3": [1e+18, 1e+19, 1e+20, 1e+21], "seebeck_coefficient_microvolt_per_K": {"300 K": [478, 282, 108, 28], "600 K": [540, 367, 181, 58], "900 K": [250, 378, 232, 88]}, "seebeck_coefficient_with_scattering_by_density_of_states_microvolt_per_K": {"300 K": [434, 240, 73, 0], "600 K": [502, 316, 130, 4], "900 K": [352, 343, 171, 17]}, "seebeck_coefficient_by_axis_microvolt_per_K": {"a": {"300 K": [489, 293, 117, 31], "600 K": [552, 381, 193, 62], "900 K": [249, 389, 246, 95]}, "c": {"300 K": [468, 273, 99, 24], "600 K": [528, 353, 166, 50], "900 K": [252, 364, 216, 76]}}, "conductivity_over_relaxation_time_1e18_per_ohm_m_s": {"300 K": [0.055, 0.55, 5.2, 34], "600 K": [0.052, 0.49, 4.7, 32], "900 K": [0.22, 0.49, 4.2, 30]}, "conductivity_over_relaxation_time_by_axis_1e18_per_ohm_m_s": {"a": {"300 K": [0.038, 0.38, 3.9, 32], "600 K": [0.04, 0.38, 3.8, 31], "900 K": [0.18, 0.4, 3.5, 28]}, "c": {"300 K": [0.089, 0.88, 7.7, 37], "600 K": [0.077, 0.73, 6.6, 36], "900 K": [0.29, 0.67, 5.5, 33]}}, "undoped_seebeck_coefficient_microvolt_per_K": {"300 K": 357, "600 K": 247, "900 K": 198}, "undoped_seebeck_coefficient_with_scattering_by_density_of_states_microvolt_per_K": {"300 K": 666, "600 K": 441, "900 K": 337}, "undoped_seebeck_coefficient_by_axis_microvolt_per_K": {"a": {"300 K": 289, "600 K": 231, "900 K": 194}, "c": {"300 K": 419, "600 K": 263, "900 K": 204}}, "undoped_conductivity_over_relaxation_time_1e18_per_ohm_m_s": {"300 K": 8.8e-06, "600 K": 0.014, "900 K": 0.2}, "undoped_conductivity_over_relaxation_time_by_axis_1e18_per_ohm_m_s": {"a": {"300 K": 6.3e-06, "600 K": 0.011, "900 K": 0.17}, "c": {"300 K": 1.4e-05, "600 K": 0.02, "900 K": 0.27}}, "undoped_carriers_of_each_sign_per_cm3": {"300 K": 110000000000000.0, "600 K": 1.9e+17, "900 K": 3.3e+18}, "fermi_level_below_the_valence_band_top_eV": {"300 K": [-0.08, -0.02, 0.08, 0.33], "600 K": [-0.22, -0.1, 0.05, 0.32], "900 K": [-0.27, -0.19, 0.0, 0.29]}, "conductivity_mass_in_electron_masses": {"300 K": [0.51, 0.52, 0.55, 0.83], "600 K": [0.57, 0.57, 0.6, 0.87], "900 K": [0.65, 0.65, 0.68, 0.95]}, "seebeck_mass_in_electron_masses": {"300 K": [0.89, 0.88, 0.85, 0.94], "600 K": [0.87, 0.87, 0.87, 0.98], "900 K": [0.9, 0.9, 0.91, 1.0]}, "highest_power_factor_over_relaxation_time_1e10_W_per_m_K2_s": {"300 K": 6.4, "600 K": 16, "900 K": 27}, "doping_at_that_power_factor_per_cm3": {"300 K": 6e+19, "600 K": 2e+20, "900 K": 3e+20}, "seebeck_coefficient_at_that_power_factor_microvolt_per_K": {"300 K": 146, "600 K": 148, "900 K": 147}, "gap_of_these_bands_eV": 0.65}, "ground_state": {"method": "r²SCAN", "program": "dft", "energy_above_hull_meV_per_atom": 19, "magnetic_order": "none"}, "notes_on_the_results": {"notes": ["The bands are r²SCAN's, corrected by a fit to HSE06's own levels at 60 k-points. Near the edges the fit misses a point that is left out of it by about 18 meV, on average.", "The bands have a gap of 0.65 eV, against a gap of 0.29 eV in r²SCAN with spin–orbit coupling.", "Within 0.3 eV of their top, the valence bands have maxima at A (one valley, shared by 2 bands). Near the conduction band's bottom the fit misses one of HSE06's own levels by 69 meV. Valleys with a barrier of under 15 meV between them count as one.", "The undoped crystal's own electrons and holes change the coefficient by 10 μV/K or more up to 10¹⁸ per cm³ at 600 K and up to 10¹⁹ at 900 K, and the second set's often at heavier doping and lower temperature too. Those values hang on the gap, and on giving electrons and holes the same relaxation time."]}, "run_times": {"this_property": ["r²SCAN+SOC single point with band energies, 7 runs (16 atoms, 5×5×5 k-mesh): from 7 s (bands at 2 k-points) to 32 s (bands at 101 k-points) on 16 vCPUs (AMD EPYC), summing to 1.8 min.", "Gaussian-process model of a hybrid's correction to the bands, 5 runs: 2 s each on 4 vCPUs (AMD EPYC), summing to 10 s.", "HSE06+SOC single point with band energies, 4 runs (16 atoms, 3×3×3 k-mesh, light settings): from 1.8 min (bands at 12 k-points) to 2.5 min (bands at 18 k-points) on 16 vCPUs (AMD EPYC), summing to 8.4 min.", "BoltzTraP2, band interpolation and Boltzmann transport (16 atoms, 12 bands, 136 irreducible k-points): 5 s on 4 vCPUs (AMD EPYC).", "BoltzTraP2, band interpolation and search for valleys (16 atoms, 12 bands, 136 irreducible k-points): 4 s on 4 vCPUs (AMD EPYC).", "Together these used 2.8 vCPU-hours."]}}